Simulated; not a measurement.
{"formula": "TeSeO", "space_group": "P2_1/m", "property": "surface energy and band edges", "of": {"face": "(1 0 -1)", "termination": "Te, with O at 0.09 Å beneath it as cut"}, "method": {"name": "r²SCAN+rVV10 on a slab, with HSE06 for the band edges that are marked so", "program": "dft", "known_error": "In our tests on ten faces, ionisation energies were on average 0.4 eV off in HSE06 and 0.8 in r²SCAN, and up to 1.1 and 1.7 too low (MgO), and seven faces' affinities 0.3 and 0.4 eV off on average, and up to 0.9 and 1.2; the surface energy is untested."}, "notes": ["Layers, chains or molecules can stay where the learned potential left them, with forces under the limit, so the outer atoms' moves are unsure.", "The cut breaks no bond between nearest neighbours.", "The slab is bare and stoichiometric. A learned potential (PET-OMat) chose its cut and starting positions, from which r²SCAN+rVV10 relaxed it, with its middle held. A reconstruction may have been missed.", "The values leave out spin–orbit coupling.", "The remaining notes are on the crystal's structure and ground state.", "The gap in r²SCAN+rVV10 is typically 20 to 30% too narrow, by our tests."], "values": {"surface_energy_J_per_m2": 0.27, "ionisation_energy_eV": 5.45, "electron_affinity_eV": 3.94, "ionisation_energy_hse06_eV": 5.71, "electron_affinity_hse06_eV": 3.77, "gap_at_face_eV": 1.51, "tensile_surface_stress_averaged_over_directions_N_per_m": -0.1, "outer_atoms_move_out_from_slab_middle_A": {"Te": -0.02}}, "structure": {"cell": {"a": 4.264, "b": 3.704, "c": 7.868, "beta": 96.28}, "sites": [["Te", "2e", 0.0633, 0.25, 0.3232], ["Se", "2e", 0.2778, 0.25, 0.8499], ["O", "2e", 0.7828, 0.25, 0.4998]], "relaxed_in": "r²SCAN+rVV10", "starting_structure": "a calculated one from the Alexandria database", "slab": {"atoms": 36, "thickness_A": 23.5, "surface_cell": {"a": 3.7, "b": 8.53, "gamma": 90.0}}}, "ground_state": {"method": "r²SCAN+rVV10", "program": "dft", "energy_above_hull_meV_per_atom": 82, "magnetic_order": "none"}, "run_times": {"this_property": ["The learned potential PET-OMat, first guess at the structure, which DFT may not use (6 atoms): 7 s on 4 vCPUs (AMD EPYC).", "The learned potential PET-OMat, screening and relaxations of candidate slabs, 3 runs (at most 128 atoms): from 32 s (1 face) to 2.1 min (12 faces) on 16 vCPUs, summing to 3.2 min.", "r²SCAN+rVV10 relaxation in a fixed cell, 6 runs (cell with vacuum): from 9 s (36 atoms, 10 k-points, 2 steps) to 23 s (24 atoms, 10 k-points, 6 steps) on 16 vCPUs, summing to 94 s.", "r²SCAN+rVV10 single point, 8 runs: from 9 s (12 atoms, 12 k-points, cell with vacuum) to 29 s (24 atoms, 8 k-points, cell with vacuum) on 4 vCPUs (Intel Xeon), summing to 2.5 min.", "r²SCAN+rVV10 single point, 4 runs (18 k-points, cell with vacuum): from 8 s to 28 s (both of those: 36 atoms) on 16 vCPUs, summing to 74 s.", "r²SCAN+rVV10 single point with band energies, 3 runs (cell with vacuum): from 12 s (18 atoms, 30 k-points, bands at 39 k-points) to 41 s (36 atoms, 18 k-points, bands at 26 k-points) on 16 vCPUs (Intel Xeon), summing to 94 s.", "r²SCAN+rVV10 single point with band energies, 2 runs (6 atoms, bands at 1 k-point): 11 s (72 k-points) and 11 s (64 k-points) on 4 vCPUs (Intel Xeon).", "HSE06 single point with band energies (6 atoms, 72 k-points, bands at 6 k-points): 12 s on 16 vCPUs (Intel Xeon).", "HSE06 single point, 3 runs (cell with vacuum): from 14 s (12 atoms, 12 k-points) to 85 s (24 atoms, 8 k-points) on 16 vCPUs (Intel Xeon), summing to 2.6 min.", "Together these used 3.0 vCPU-hours.", "These runs were for 3 cuts of its faces together."]}}